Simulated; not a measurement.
{"formula": "C8H21NO3Se", "space_group": "P-1", "property": "orbital make-up of the electronic states", "method": {"name": "r²SCAN+rVV10, with Löwdin's projections of the states", "program": "our DFT code", "known_error": "In our tests on 61 crystals, our DFT code and VASP agreed within 0.05 eV on a centre and 1 point on a share nine times in ten, but another choice of orbitals often changes a share by 10 to 60% of itself, and typically moves a centre by 0.1 eV, or by 0.3 for an early metal's d and 0.7 for a metal's p."}, "notes": ["Our DFT code projects the states on free atoms' orbitals, made orthogonal by Löwdin's method, and our own script averages over energy, so counts and shares are approximate.", "A shell's centre is the mean energy of the middle 80% of its filled states, over all its element's atoms, and its marks are the means around their 10% and 90% points. Its count includes its share of the bonds, so a formally empty shell has one too.", "Energies are from the valence-band top, and states are counted down to −12 eV. A shell may have gaps between its marks, so its centre is a mean and needn't be a level. Weight in a distant band can pull a mark far out, and the centre too.", "The shares of the highest filled and the lowest empty state are means over any states that are degenerate with them. Those within 0.3 eV can differ, since a flatter band nearby can outweigh that state.", "The rest of the states lies in shells that aren't named, such as most elements' outer s, or in no orbital, as between the atoms.", "These states are calculated without spin–orbit coupling, which would split Se 4p.", "The remaining notes are on the crystal's structure and ground state.", "In a crystal of molecules, the gap in r²SCAN+rVV10 was typically 35 to 45% narrower than by G₀W₀ in our tests."], "caution": "Some of these results are doubtful; see the notes after them.", "values": {"filled_shells": {"C 2p": {"electrons_per_atom": 3.1, "centre_eV": -4.85, "lower_mark_eV": -8.2, "upper_mark_eV": -3.0}, "H 1s": {"electrons_per_atom": 0.7, "centre_eV": -5.24, "lower_mark_eV": -10.4, "upper_mark_eV": -2.9}, "O 2p": {"electrons_per_atom": 4.9, "centre_eV": -2.21, "lower_mark_eV": -6.1, "upper_mark_eV": -0.3}, "N 2p": {"electrons_per_atom": 3.1, "centre_eV": -6.91, "lower_mark_eV": -11.4, "upper_mark_eV": -3.1}, "Se 4p": {"electrons_per_atom": 2.2, "centre_eV": -4.38, "lower_mark_eV": -7.1, "upper_mark_eV": -1.2}}, "shares_within_0.3_eV_of_the_valence_band_top_percent": {"O 2p": 74, "Se 4p": 10, "C 2p": 2, "H 1s": 1, "the rest": 13}, "shares_within_0.3_eV_of_the_conduction_band_bottom_percent": {"Se 4p": 44, "O 2p": 26, "H 1s": 7, "C 2p": 3, "the rest": 21}, "shares_of_the_highest_filled_state_percent": {"O 2p": 75, "Se 4p": 10, "C 2p": 2, "H 1s": 1, "the rest": 13}, "shares_of_the_lowest_empty_state_percent": {"Se 4p": 42, "O 2p": 24, "H 1s": 8, "C 2p": 3, "the rest": 23}}, "structure": {"cell": {"a": 7.646, "b": 8.821, "c": 8.913, "alpha": 81.64, "beta": 65.91, "gamma": 77.74}, "sites": [["C", "2i", 0.0391, 0.353, 0.3279], ["C", "2i", 0.1174, 0.6919, 0.7107], ["C", "2i", 0.2121, 0.0872, 0.3487], ["C", "2i", 0.31, 0.2341, 0.0786], ["C", "2i", 0.2983, 0.3866, 0.9776], ["C", "2i", 0.3348, 0.3219, 0.4785], ["C", "2i", 0.3784, 0.3178, 0.2975], ["C", "2i", 0.4013, 0.9755, 0.3151], ["H", "2i", 0.0055, 0.6517, 0.5388], ["H", "2i", 0.0668, 0.4699, 0.2774], ["H", "2i", 0.077, 0.6996, 0.8418], ["H", "2i", 0.1595, 0.8018, 0.6477], ["H", "2i", 0.1193, 0.0433, 0.3055], ["H", "2i", 0.1579, -0.0127, 0.8402], ["H", "2i", 0.1349, 0.1043, 0.4799], ["H", "2i", 0.1496, 0.4391, -0.0062], ["H", "2i", 0.196, 0.3944, 0.5425], ["H", "2i", 0.2288, 0.1553, 0.0605], ["H", "2i", 0.2446, 0.6008, 0.6688], ["H", "2i", 0.3341, 0.2073, 0.543], ["H", "2i", 0.3796, 0.3619, 0.8483], ["H", "2i", 0.3641, 0.8613, 0.3672], ["H", "2i", 0.3729, 0.4358, 0.2405], ["H", "2i", 0.3646, 0.4721, 1.0037], ["H", "2i", 0.4485, 0.3721, 0.4879], ["H", "2i", 0.4614, 0.1773, 0.0422], ["H", "2i", 0.4879, 0.9653, 0.184], ["H", "2i", 0.491, 0.0069, 0.3705], ["H", "2i", 0.4791, 0.7502, 0.7674], ["O", "2i", 0.1108, 0.0521, 0.7572], ["O", "2i", 0.1627, 0.7173, 0.2683], ["O", "2i", 0.2289, 0.8913, 0.9843], ["N", "2i", 0.2344, 0.2481, 0.2631], ["Se", "2i", 0.069, 0.7904, 0.1309]], "relaxed_in": "r²SCAN+rVV10", "starting_structure": "a measured one from the Crystallography Open Database"}, "ground_state": {"method": "r²SCAN+rVV10", "program": "our DFT code", "energy_above_hull_meV_per_atom": 151, "magnetic_order": "none"}, "notes_on_the_results": {"notes": ["What a shell has below the lowest energy that is counted, as in the 2s bands of N, O and F, is left out, so its count can be short. That limit may run through a band here, so the marks and centres of H 1s and N 2p may depend on it.", "The remaining notes are on the crystal's structure and ground state.", "Its volume ends 6% smaller than in the measured structure from which it began. The calculation leaves out thermal and zero-point expansion."]}, "run_times": {"this_property": ["Our DFT code, r²SCAN+rVV10 single point with density of states (68 atoms, 36 k-points, 392-point k-mesh for the density of states): 2.0 min on 16 vCPUs (AMD EPYC)."]}}